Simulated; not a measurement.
{"formula": "GaAlSb2", "space_group": "P-4m2", "property": "point defect", "of": {"defect": "Al vacancy"}, "method": {"name": "r²SCAN+rVV10 supercell at one k-point, searched from several starting structures in PBEsol, corrected for its size, and set against HSE06's band edges, with the energies of the states that are stable or nearly so from a larger supercell of 96 atoms", "program": "VASP 6.6.1, with our DFT code for the band edges and the permittivity, and pydefect 0.10.1 for the correction", "known_error": "This sort of defect wasn't checked systematically, but donors' levels deeper than 0.1 eV were 0.4 eV from measured ones on average, and anion vacancies' 0.6 eV; formation energies were 0.5 eV off for Schottky and Frenkel pairs, nearly all in halides, and a like calculation of neutral oxygen vacancies was 0.8 eV off; those tests had no larger supercell."}, "notes": ["At a charge of −1 or above, the vacancy's holes can bond the anions around it in many ways. So further starting structures brought those anions together, or moved one towards the empty site. The most promising new structures, if any, were also relaxed in r²SCAN+rVV10, and count where it finds them clearly lower. A still lower one isn't ruled out.", "The remaining notes are on the crystal's structure and ground state.", "Without spin–orbit coupling, a narrow gap in r²SCAN+rVV10 of a compound of Sb, Te, Hg or Tl can be too wide as well as too narrow.", "With spin–orbit coupling a gap in r²SCAN+rVV10 is usually too narrow, so it needn't be nearer the real one than the gap without."], "caution": "Some of these results are doubtful; see the notes after them.", "values": {"host_band_gap_eV": 1.1, "stable_charges": null, "transition_levels": [{"charges": "+3/-1", "above_valence_band_eV": null, "below_conduction_band_eV": null}, {"charges": "-1/-2", "above_valence_band_eV": 0.34, "below_conduction_band_eV": 0.76}, {"charges": "-2/-3", "above_valence_band_eV": 0.64, "below_conduction_band_eV": 0.46}], "formation_energy_with_fermi_level_at_valence_band_top_eV": {"+3": 2.5, "+2": 2.59, "-1": 2.85, "-2": 3.18, "-3": 3.82}, "formation_energy_with_fermi_level_in_mid_gap_eV": 2.08, "growth_for_these_energies": {"favours_the_defect": "most", "chemical_potentials_from_elements_at_0_K_eV": {"Al": -0.47}, "in_equilibrium_with": ["elemental Sb", "solid AlSb from the Materials Project"]}, "opposite_growth": {"chemical_potentials_from_elements_at_0_K_eV": {"Al": -0.06}, "in_equilibrium_with": ["elemental Ga", "solid AlSb from the Materials Project", "solid GaSb from the Materials Project"], "adds_to_formation_energy_eV": 0.41}, "unpaired_electrons": {"+3": 0, "-1": 0, "-2": 1, "-3": 0}}, "structure": {"cell": {"a": 4.338, "c": 6.129}, "sites": [["Ga", "1a", 0, 0, 0], ["Al", "1c", 0.5, 0.5, 0.5], ["Sb", "2g", 0, 0.5, 0.2487]], "relaxed_in": "r²SCAN+rVV10", "starting_structure": "an ordered model of a disordered alloy, made by putting other elements into a structure from the Materials Project or the Crystallography Open Database and relaxing it with the learned potential PET-OMat"}, "ground_state": {"method": "r²SCAN+rVV10", "program": "our DFT code", "energy_above_hull_meV_per_atom": 4, "magnetic_order": "none"}, "notes_on_the_results": {"notes": ["Charges from +3 to −3 were calculated, in a supercell of 48 atoms whose images lie 11.5 Å apart. There, at one mean-value k-point, away from Γ, VASP relaxed about 31 defect structures with PBEsol, and then, with r²SCAN+rVV10, the best at each charge that the defect held. A relaxation stops, often at its first step in the second functional, once it is predicted to gain under 4 meV more in the first or 8 meV in the second, and that gain is counted. One that runs out of steps may have up to 50 meV left. The size correction (after Kumagai and Oba) uses a static permittivity of 13.6.", "Aligned by the mean electrostatic potential, HSE06's valence-band top lies 0.17 eV below r²SCAN+rVV10's, and its conduction-band bottom 0.20 eV above r²SCAN+rVV10's, whose gap is 0.73 eV with the supercell's settings. These values leave out spin–orbit coupling, which narrows the ground state's gap by 0.21 eV. Unless it is said below, a deep level stays put while those edges move, so its depth changes by that edge's shift.", "With r²SCAN+rVV10, VASP also relaxed the states that are stable or nearly so in a larger supercell, of 96 atoms whose images lie 15.0 Å apart, and corrected them likewise. That changed their energies by −0.01 eV at +3, +0.03 eV at +2, −0.06 eV at +1, −0.03 eV at 0, +0.14 eV at −1, +0.02 eV at −2 and −0.07 eV at −3. The results include those changes, while the structures, the relaxation that follows a capture and any other state's energy are the first cell's. Counting from the valence-band top, the first cell alone gave (+3/+2) at 0.04 eV; (+2/−1) at 0.05 eV; (−1/−2) at 0.46 eV; (−2/−3) at 0.72 eV. Not all of that is settled. A still larger cell might move (−1/−2) by up to as much again, either way.", "At a charge of −1 and −2 the hole has a wide orbital made of the band's own states, so that hole's energy is counted from the valence-band top, and moves with it from r²SCAN to HSE06.", "At a charge of −3, its 4 nearest Sb (at first 2.66 Å away) move about 0.35 Å inwards. At a charge of −2, with one unpaired electron and 38% of the atoms' spin on two Sb, its 4 nearest Sb (at first 2.66 Å away) move about 0.3 Å inwards. At a charge of −1, its 4 nearest Sb (at first 2.66 Å away) move about 0.3 Å inwards. At a charge of +3, one Sb atom nearby moves 2.2 Å, into the empty site, and then has 3 Sb at 2.86 Å.", "At a charge of +1 it or the atoms near it can rearrange, but the best such structure that was found seems to miss being stable by 0.09 eV (which isn't settled) where it comes nearest: one Sb atom nearby moves 2.3 Å, into the empty site, and then has 3 Sb at 2.88 Å.", "These energies put the crystal 4 meV per atom above its competing phases of other formulas, which is within the functional's error, so it is taken as level with them, which narrows the chemical potentials' range or fixes them.", "The following capture's numbers are only for information, and aren't settled, since a carrier has a wide orbital, which so small a cell confines. At a charge of −3 the defect can capture a hole from the valence-band top, which frees 0.64 eV. The atoms then move, by 1.6 amu^½ Å in mass-weighted distance, and give 0.03 eV to phonons, so the emission peaks at 0.61 eV. They relax too little within the cell for the phonons' energy to be told from noise, but by a classical estimate the band is 0.09 eV wide at half its height at 300 K. As it came, that energy is 24 meV, for a Huang–Rhys factor of 1.2, which is only for information. The two states' parabolas cross 3.1 eV up, which is the classical barrier to capture without light. Any error in HSE06's gap passes into these energies.", "Where this defect's charge is +3, an atom has left its site, or a carrier lies some way off, so the defect has no clear centre. The size correction's point charge is then put at whichever of several places, among the defect's parts, makes the correction largest. One point charge describes so extended a defect only roughly, so that energy and its levels are less sure.", "This method gives each carrier all of its band edge's move from r²SCAN to HSE06, or none of it, though a carrier may really take a part. Carriers in a wide orbital are given all of it, which raises the calculated state by 0.3 eV at a charge of +1, and may be too much. So the energy at a charge of +1 turns on that, and isn't settled. That leaves the list of stable charges and the level (+3/−1) unsettled.", "These numbers aren't settled, and are only for information. The charges that came out stable are +3, −1, −2 and −3. With the Fermi level at the valence-band top, the formation energy came out at 2.77 eV at a charge of +1. Counted from the valence-band top, the runs put the level (+3/−1) at 0.09 eV.", "The size correction reaches 1.5 eV in the first supercell, so the energy at a charge of −3 is less sure. At a charge of +3 it has in effect become Sb on Al's site beside a vacancy of Sb. No barrier to that change was calculated, so a plain vacancy may persist, with other levels. Only the nearest neighbours are listed, so longer bonds may be left out.", "Another form of this crystal is 1 meV per atom lower, so this one may be unstable to a distortion that this supercell can't hold."]}, "run_times": {"this_property": ["Our DFT code, r²SCAN single point, 2 runs (4 atoms): 5 s (72 k-points) and 13 s (360 k-points) on 4 vCPUs.", "Our DFT code, r²SCAN single point with band energies, 5 runs (4 atoms, 245 k-points): from 7 s (bands at 7 k-points) to 17 s (bands at 100 k-points) on 4 vCPUs, summing to 53 s.", "Our DFT code, HSE06 single point with band energies (4 atoms, 108 k-points, bands at 2 k-points): 31 s on 16 vCPUs (Intel Xeon).", "Our DFT code, r²SCAN DFPT Γ-point phonons, permittivity and Born charges with their ground state (4 atoms, 245 k-points, 1,568-point k-mesh for the density and further k-points of its own for the field's response): 66 s on 16 vCPUs (Intel Xeon).", "pydefect, finite-size charge corrections, 43 runs: 2 to 4 s each on 4 vCPUs, summing to 1.8 min.", "Its runs, timed or not, include those on the perfect crystal, and any on an element, but not those behind its hull of competing phases."]}}